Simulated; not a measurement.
{"formula": "K4Ca(CN2)3", "space_group": "Im-3m", "property": "relaxed structure and formation energy", "method": {"name": "r²SCAN", "program": "dft", "known_error": "On compounds other than oxides and halides in our tests, it missed measured formation enthalpies by 0.06 eV per atom and volumes by 1.6% on average. Its competing phases and elements may have used any of our builds. Put on one zero, their energies agreed within 0.13 meV per atom in nine of ten, but about one magnetic run in fifty ended in another state."}, "notes": ["A learned potential took the relaxation's first steps, and DFT finished it. No distortion of lower symmetry was looked for, except any that an order of spins or orbitals brings, so the crystal may be unstable against one.", "The hull is built from a list of measured and predicted phases of these elements, in the same method. Most of those were relaxed by a learned potential and then loosely by DFT, which in a few left the potential's cell as it was.", "The formation energy is relative to bcc K, fcc Ca, graphite and N₂ molecules.", "The gap in r²SCAN is typically 20 to 30% too narrow, by our tests."], "values": {"formation_energy_eV_per_atom": -0.691, "energy_above_hull_meV_per_atom": 41, "cohesive_energy_eV_per_atom": 4.77, "band_gap_eV": 3.99, "gap_is_direct": false, "least_direct_gap_eV": 4.29, "density_g_per_cm3": 2.36, "volume_Å3_per_atom": 15.88, "magnetic_order": "none", "dimensions_of_bonding": 3, "is_polar": false, "nearest_neighbours_Å": {"C–N": 1.24, "Ca–N": 2.58, "K–N": 2.78}, "neighbours": {"K": "6 N at 2.78 Å [KN₆ octahedron, angles 82 to 98°]", "Ca": "6 N at 2.58 Å [CaN₆ octahedron]", "C": "2 N at 1.24 Å (180° apart)", "N": "1 C at 1.24 Å, 1 Ca at 2.58 Å and 4 K at 2.78 Å"}, "shortest_distances_of_other_pairs_Å": {"K–Ca": 3.3, "K–K": 3.82}, "lowest_mixture_of_other_formulas": [{"formula": "K2CN2", "space_group": "C2/m", "share_of_atoms": 0.714, "formation_energy_eV_per_atom": -0.598, "structure_is_from": "the Materials Project"}, {"formula": "CaCN2", "space_group": "R-3m", "share_of_atoms": 0.286, "formation_energy_eV_per_atom": -1.025, "structure_is_from": "the Materials Project"}], "energy_above_that_mixture_meV_per_atom": 29}, "structure": {"cell": {"a": 7.632}, "sites": [["K", "8c", 0.25, 0.25, 0.25], ["Ca", "2a", 0, 0, 0], ["C", "6b", 0, 0.5, 0.5], ["N", "12e", 0.3379, 0, 0]], "relaxed_in": "r²SCAN", "before_relaxation": {"source": "a calculated one, made by putting other elements into a structure from the Materials Project or the Crystallography Open Database and relaxing it with the learned potential PET-OMat", "space_group": "Im-3m", "cell": {"a": 7.731}, "sites": [["K", "8c", 0.25, 0.25, 0.25], ["Ca", "2a", 0, 0, 0], ["C", "6b", 0, 0.5, 0.5], ["N", "12e", 0.3386, 0, 0]]}}, "notes_on_the_results": {"notes": ["The crystal lies 41 meV per atom above another structure of this formula, one from our own calculations in space group R-3m. That structure has a formation energy of −0.731 eV per atom and 16.5 Å³ per atom, and is listed with 14 atoms in its primitive cell. On its own mesh of k-points, that structure's gap is 3.7 eV in r²SCAN.", "No moments survive from a start with parallel spins.", "The band gap is indirect, from H to N. The least direct gap lies at N."]}, "run_times": {"relaxation_and_ground_state": ["r²SCAN single point, 2 runs (14 atoms): 9 s (4×4×4 k-mesh, spin-polarised) and 14 s (6×6×6 k-mesh) on 4 vCPUs (Intel Xeon).", "r²SCAN relaxation (14 atoms, 4×4×4 k-mesh, 5 steps): 14 s on 4 vCPUs (Intel Xeon).", "r²SCAN single point with band energies, 2 runs (14 atoms, 4×4×4 k-mesh, bands at 32 k-points): 12 to 22 s each on 4 vCPUs (Intel Xeon).", "Together these used 4.7 vCPU-minutes."]}}